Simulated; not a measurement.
{"material": "AlN with Zn on 33.3% of the cation sites and Ta on 16.7% of the cation sites, stress-free", "wanted": "its permittivity, stiffness and piezoelectric constants", "series": ["AlN with 16 X on cation sites and 8 Ta on cation sites, in a cell of 48 formula units, stress-free: the element X changes", "AlN with 16 Zn on cation sites and 8 X on cation sites, in a cell of 48 formula units, stress-free: the element X changes", "AlN with 2n Zn on cation sites and n Ta on cation sites, in a cell of 48 formula units, stress-free: the number n changes"], "method": "Plane-wave PAW DFT in our DFT code, at 0 K, in a neutral periodic cell of 48 formula units, Al24Zn16Ta8N48, with a smooth cutoff centred at 570 eV (510 in HSE06). Structures were searched with the learned potential PET-MAD, and relaxed on the forces of r²SCAN+rVV10. The cations are in one fixed quasi-random arrangement. The cell's a and c are relaxed, and it keeps its hexagonal shape. Values in r²SCAN, PBEsol, LDA and HSE06 are each relaxed again in that functional, on its own lattice. Gaps are between the last filled and the first empty level on four k-points that include Γ, after a search for lower electronic states. Optical permittivities and Born charges are by perturbation theory, on k-points that our DFT code refines. The ions' harmonic response, the stiffness and the Berry phases are by finite differences on the k-point (¼, ¼, ¼), and in HSE06 on those four points.", "definitions": "Permittivities are relative and at fixed strain, stiffnesses are at fixed field, and piezoelectric constants are the proper ones. All are those of one domain, with no part from moving walls, hopping defects or a change of phase. Axis 3 is c, from a cation to the anion that it bonds along c, and the tensors are averaged about it. d33f = e33/C33 and e31f = e31 − e33·C13/C33 are a clamped film's, kt² = e33²/(e33² + ε₀·ε33·C33), and the sound speed is the longitudinal one at open circuit. The effective polar frequency is that at which one vibration with all the Born charges' strength would give the ions' part of the permittivity. The shifts are means along axis 3, for a field or a strain along it, and linearity is tested only there. Coordinations are Hoppe's effective ones.", "known_errors": ["Mean errors of r²SCAN+rVV10 against measurements at room temperature, with marks that were set beforehand: undoped wurtzites' stiffness, 5% on 15 values (mark 10%); undoped wurtzites' piezoelectric constants, 17% on 6 values (mark 20%); undoped wurtzites' static permittivity, 8% on 5 values (mark 15%); AlScN's stiffness, 5% on 14 values (mark 10%) and 8% on 6 changes with doping (mark 50%); AlScN's piezoelectric constants e, 10% on 11 values (mark 20%) and 22% on 2 changes with doping (mark 50%); AlScN's piezoelectric constants d, 13% on 7 values (mark 30%); d33 in wurtzite alloys other than AlScN, 57% on 4 values (mark 30%), which misses; their gain in d33, 37% on 6 changes with doping (mark 50%); AlN alloys' coupling, 36% on 7 values (mark 30%) and 65% on 2 changes with doping (mark 50%), which misses; AlN alloys' sound speed, 6% on 5 values (mark 7%) and 20% on 3 changes with doping (mark 50%); AlN alloys' static permittivity, 19% on 8 values (mark 20%); wurtzites' optical permittivity, 12% on 11 values (mark 10%) and 37% on 5 changes with doping (mark 50%), which misses.", "For AlN and its alloys alone, the sizes were off by these amounts: static permittivity −35 to +15% (9 values); constants e −13 to +24% (14 values); constants d −22 to +28% (9 values); coupling −4 to +94% (7 values); stiffness −16 to +14% (19 values); optical permittivity −6 to −3% (3 values).", "Most alloys' measured values are films' or resonators', and laboratories differ by up to about half, so that error may not all be the method's. Strained films, GaN's piezoelectric constants and hosts other than AlN, GaN and ZnO weren't checked against measurements.", "Against denser k-meshes, in three alloys, the semilocal permittivities, stiffnesses and e33 moved by 0.2% at most, and the shears' e by under 2%.", "In 8 polar cells VASP, along our DFT code's patterns of shifts, differed on average by 12.6% in the ions' part of ε33, 1.2% in e33 and 0.3% in C33.", "In 12 nitride alloys, the standard deviation between two or three quasi-random arrangements was 0 to 8% in e33, 1 to 12% in d33f and 0 to 5% in ε33."], "doubts": ["Some of these results are doubtful; see the notes after them."], "phases": {"wurtzite": {"static_permittivity_33": {"r²SCAN+rVV10": 25.56, "r²SCAN": 14.95, "PBEsol": 20.88, "LDA": 18.82, "HSE06": 14.37}, "static_permittivity_11": {"r²SCAN+rVV10": 10.52, "r²SCAN": 10.36, "PBEsol": 11.2, "LDA": 10.91, "HSE06": 10.06}, "optical_permittivity_33": {"r²SCAN+rVV10": 6.07, "r²SCAN": 5.98, "PBEsol": 6.78, "LDA": 6.74, "HSE06": 5.52}, "optical_permittivity_11": {"r²SCAN+rVV10": 5.61, "r²SCAN": 5.54, "PBEsol": 6.21, "LDA": 6.17, "HSE06": 5.17}, "e33_C_per_m2": {"r²SCAN+rVV10": 3.0, "r²SCAN": 2.43, "PBEsol": 2.3, "LDA": 2.52, "HSE06": 2.28}, "e31_C_per_m2": {"r²SCAN+rVV10": 0.41, "r²SCAN": -0.34, "PBEsol": -0.25, "LDA": -0.46, "HSE06": -0.42}, "e15_C_per_m2": {"r²SCAN+rVV10": -0.2, "r²SCAN": -0.17, "PBEsol": -0.23, "LDA": -0.26, "HSE06": -0.17}, "d33_pm_per_V": {"r²SCAN+rVV10": 16.5, "r²SCAN": 16.6, "PBEsol": 16.4, "LDA": 19.0, "HSE06": 16.3}, "d31_pm_per_V": {"r²SCAN+rVV10": -3.3, "r²SCAN": -4.8, "PBEsol": -5.3, "LDA": -6.5, "HSE06": -4.9}, "d15_pm_per_V": {"r²SCAN+rVV10": -2.4, "r²SCAN": -2.1, "PBEsol": -3.1, "LDA": -3.3, "HSE06": -2.1}, "d33f_pm_per_V": {"r²SCAN+rVV10": 13.21, "r²SCAN": 11.94, "PBEsol": 10.74, "LDA": 11.52, "HSE06": 11.3}, "e31f_C_per_m2": {"r²SCAN+rVV10": -1.05, "r²SCAN": -1.54, "PBEsol": -1.5, "LDA": -1.92, "HSE06": -1.58}, "thickness_coupling_kt2_percent": {"r²SCAN+rVV10": 14.9, "r²SCAN": 18.0, "PBEsol": 11.8, "LDA": 14.9, "HSE06": 16.8}, "C33_GPa": {"r²SCAN+rVV10": 227, "r²SCAN": 204, "PBEsol": 214, "LDA": 219, "HSE06": 202}, "C11_GPa": {"r²SCAN+rVV10": 289, "r²SCAN": 293, "PBEsol": 279, "LDA": 298, "HSE06": 295}, "C12_GPa": {"r²SCAN+rVV10": 130, "r²SCAN": 129, "PBEsol": 131, "LDA": 143, "HSE06": 130}, "C13_GPa": {"r²SCAN+rVV10": 110, "r²SCAN": 101, "PBEsol": 116, "LDA": 127, "HSE06": 103}, "C44_GPa": {"r²SCAN+rVV10": 81, "r²SCAN": 80, "PBEsol": 75, "LDA": 79, "HSE06": 83}, "sound_speed_along_c_km_per_s": {"r²SCAN+rVV10": 6.79, "r²SCAN": 6.58, "PBEsol": 6.48, "LDA": 6.58, "HSE06": 6.51}, "gap_eV": {"r²SCAN+rVV10": 1.43, "r²SCAN": 1.34, "PBEsol": 1.2, "LDA": 1.16, "HSE06": 2.28}, "lattice_constants_A": {"r²SCAN+rVV10": [3.227, 5.056], "r²SCAN": [3.232, 5.087], "PBEsol": [3.23, 5.053], "LDA": [3.202, 5.003], "HSE06": [3.237, 5.08]}, "what_explains_them_in_r²SCAN+rVV10": {"c_over_a": 1.567, "mean_u": 0.3882, "least_and_most_buckling_of_a_column_A": [0.43, 0.71], "volume_per_cation_site_A3": 22.79, "density_g_per_cm3": 5.788, "by_element": {"Al": {"coordination": 3.9, "bond_A": 1.892, "bader_charge_e": 2.5, "born_charge_11_33_e": [2.72, 2.84], "shift_against_N_pm_per_MV_per_cm": 0.4, "shift_against_N_pm_per_percent_of_strain": 1.27}, "Ta": {"coordination": 3.9, "bond_A": 1.956, "bader_charge_e": 2.51, "born_charge_11_33_e": [3.98, 4.93], "shift_against_N_pm_per_MV_per_cm": 1.12, "shift_against_N_pm_per_percent_of_strain": 3.77}, "Zn": {"coordination": 3.8, "bond_A": 2.016, "bader_charge_e": 1.11, "born_charge_11_33_e": [1.87, 1.99], "shift_against_N_pm_per_MV_per_cm": 0.47, "shift_against_N_pm_per_percent_of_strain": 1.14}, "N": {"coordination": 3.8, "bond_A": 1.939, "bader_charge_e": -2.04, "born_charge_11_33_e": [-2.65, -2.9]}}, "largest_shear_stress_that_the_held_shape_leaves_GPa": 0.4, "effective_polar_frequency_11_33_per_cm": [557, 305], "ions'_part_of_the_permittivity_33": {"linear": 19.49, "between fields of ±1 MV/cm": 19.69}, "with_the_ions_clamped": {"e33_C_per_m2": -0.67, "C33_GPa": 419}, "ions'_part_of_e33_C_per_m2": {"linear": 3.67, "between strains of ±0.5%": 5.02}}}}, "changes": {"from": "AlN, stress-free", "the wurtzite phase's static permittivity along c": {"r²SCAN+rVV10": 16.41, "r²SCAN": 5.78, "PBEsol": 11.09, "LDA": 9.29, "HSE06": 5.22, "methods_agree_on_the_sign": "yes"}, "the wurtzite phase's e33, in C/m²": {"r²SCAN+rVV10": 1.49, "r²SCAN": 0.97, "PBEsol": 0.71, "LDA": 0.88, "HSE06": 0.75, "methods_agree_on_the_sign": "yes"}, "the wurtzite phase's d33 with its plane clamped, in pm/V": {"r²SCAN+rVV10": 9.29, "r²SCAN": 8.13, "PBEsol": 6.26, "LDA": 7.09, "HSE06": 7.28, "methods_agree_on_the_sign": "yes"}, "the wurtzite phase's thickness coupling kt², in %": {"r²SCAN+rVV10": 8.1, "r²SCAN": 11.6, "PBEsol": 4.2, "LDA": 7.0, "HSE06": 9.7, "methods_agree_on_the_sign": "yes"}, "the wurtzite phase's C33, in GPa": {"r²SCAN+rVV10": -157, "r²SCAN": -180, "PBEsol": -140, "LDA": -152, "HSE06": -179, "methods_agree_on_the_sign": "yes"}}, "r²SCAN+rVV10_structure_of_the_wurtzite_phase": {"cell_A": [[9.68, 0.0, 0.0], [0.0, 11.177, 0.0], [0.0, 0.0, 10.111]], "fractional_positions": {"Al": "0.9918 0.0048 0.9972; 0.1643 0.2519 0.9947; 0.9923 0.0009 0.5029; 0.1674 0.2573 0.5016; 0.9941 0.1733 0.7566; 0.1560 0.4208 0.7556; 0.9945 0.6608 0.2492; 0.9945 0.4917 0.5035; 0.9836 0.6553 0.7512; 0.3339 0.1664 0.2595; 0.5003 0.4159 0.2549; 0.5013 0.2553 0.4973; 0.4991 0.9219 0.2617; 0.5113 0.9159 0.7546; 0.8314 0.2550 0.9866; 0.6681 0.9969 0.5041; 0.8313 0.2540 0.5077; 0.6717 0.1622 0.7568; 0.8291 0.4174 0.7509; 0.6677 0.4948 0.9938; 0.8344 0.9153 0.2534; 0.6696 0.4946 0.5049; 0.8306 0.7504 0.5020; 0.6744 0.6604 0.7567", "Ta": "0.0036 0.1691 0.2460; 0.1685 0.7455 0.4830; 0.1605 0.9188 0.7477; 0.3346 0.1705 0.7443; 0.3304 0.6653 0.2072; 0.3360 0.6633 0.7788; 0.6644 0.1654 0.2414; 0.6714 0.6643 0.2429", "Zn": "0.1588 0.4229 0.2580; 0.9962 0.4989 0.0001; 0.1479 0.7571 0.0001; 0.1739 0.9239 0.2483; 0.3443 0.0019 0.0096; 0.5064 0.2540 0.9930; 0.3421 0.0045 0.4908; 0.5099 0.4201 0.7585; 0.3277 0.4784 0.9988; 0.5233 0.7593 0.9910; 0.3345 0.4928 0.4992; 0.5039 0.7505 0.5032; 0.6693 0.9979 0.9929; 0.8367 0.4249 0.2571; 0.8416 0.7482 0.9900; 0.8216 0.9094 0.7613", "N": "0.9916 0.0039 0.1927; 0.1733 0.2384 0.1854; 0.9989 0.1666 0.4415; 0.1547 0.4135 0.4551; 0.0076 0.0155 0.6878; 0.1594 0.2523 0.6906; 0.9987 0.1690 0.9455; 0.1593 0.4035 0.9350; 0.9971 0.5085 0.1964; 0.1532 0.7486 0.2094; 0.9943 0.6623 0.4443; 0.1542 0.9158 0.4607; 0.9949 0.4964 0.6901; 0.1682 0.7435 0.6858; 0.0054 0.6634 0.9261; 0.1555 0.9313 0.9336; 0.3456 0.0079 0.2078; 0.4947 0.2501 0.2074; 0.3311 0.1818 0.4475; 0.5127 0.4137 0.4408; 0.3359 0.9966 0.7003; 0.5080 0.2415 0.6851; 0.3244 0.1733 0.9296; 0.5067 0.4211 0.9506; 0.3403 0.4960 0.2045; 0.5061 0.7602 0.2018; 0.3336 0.6710 0.4170; 0.5125 0.9192 0.4434; 0.3202 0.5073 0.7055; 0.5015 0.7448 0.7064; 0.3325 0.6690 0.9721; 0.4993 0.9207 0.9327; 0.6677 0.9966 0.2093; 0.8348 0.2475 0.1831; 0.6718 0.1672 0.4387; 0.8314 0.4115 0.4549; 0.6601 0.0052 0.6873; 0.8330 0.2478 0.6929; 0.6768 0.1696 0.9412; 0.8227 0.4107 0.9347; 0.6570 0.4984 0.1887; 0.8386 0.7535 0.2082; 0.6779 0.6573 0.4349; 0.8351 0.9171 0.4438; 0.6759 0.5048 0.6871; 0.8313 0.7409 0.6842; 0.6739 0.6538 0.9417; 0.8435 0.9196 0.9529"}}, "notes_on_the_results": {"doubts": ["The wurtzite phase's ions don't respond linearly to strains of ±0.5% in r²SCAN+rVV10, so its linear values may hold only for much smaller ones.", "The methods disagree widely on the wurtzite phase's static permittivity along c: from 14.37 to 25.56."]}, "run_times": ["one phase's search with PET-MAD, and its r²SCAN+rVV10 relaxations in our DFT code, 2 runs (96 atoms): 210 to 241 s each on 8 vCPUs (AMD EPYC).", "r²SCAN+rVV10 relaxations and responses to fields and strains, for 1 phase, in our DFT code (96 atoms): 81 s on one H200.", "the phases relaxed again in r²SCAN, in our DFT code, with steps from PET-MAD (96 atoms): 91 s on 8 vCPUs (AMD EPYC).", "r²SCAN relaxations and responses to fields and strains, for 1 phase, in our DFT code (96 atoms): 51 s on one H200.", "the phases relaxed again in PBEsol, in our DFT code, with steps from PET-MAD (96 atoms): 43 s on 8 vCPUs (AMD EPYC).", "PBEsol relaxations and responses to fields and strains, for 1 phase, in our DFT code (96 atoms): 44 s on one H200.", "the phases relaxed again in LDA, in our DFT code, with steps from PET-MAD (96 atoms): 46 s on 8 vCPUs (AMD EPYC).", "LDA relaxations and responses to fields and strains, for 1 phase, in our DFT code (96 atoms): 37 s on one H200.", "HSE06 relaxations and responses to fields and strains, for 1 phase, in our DFT code (96 atoms): 186 s on one H200."]}